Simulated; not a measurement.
{"formula": "EuMn2As2", "space_group": "P-3m1", "property": "band gap", "method": {"name": "HSE06, without phonons or spin–orbit coupling", "program": "our DFT code", "known_error": "In our tests on three rock-salt chalcogenides of divalent europium, HSE06's gap was 1 to 1.5 eV narrower than the measured one, and we have no test on its other compounds."}, "notes": ["The least direct gap is taken within one spin.", "With divalent europium this gap depends on the code: VASP's is usually about 0.3 eV narrower than our DFT code's.", "HSE06 can hold up moments and open a false gap in a compound that is really a metal, as many with one d electron or a mixed valence are.", "HSE06 with spin–orbit coupling isn't set up here for magnets.", "The remaining notes are on the crystal's structure and ground state.", "r²SCAN can make the volume of a compound of divalent Eu 5% too small.", "r²SCAN can give a metal moments that are too large, or that the real one lacks, and can choose the wrong order.", "r²SCAN's large moments on Mn made several metals' volumes over 5% too large in our tests."], "caution": "The crystal's structure or ground state is in some doubt; see the notes after the results.", "structure": {"cell": {"a": 4.256, "c": 7.079}, "sites": [["Eu", "1a", 0, 0, 0], ["Mn", "2d", "1/3", "2/3", 0.3804], ["As", "2d", "1/3", "2/3", 0.7361]], "relaxed_in": "r²SCAN", "starting_structure": "a measured one from the Crystallography Open Database"}, "values": {"band_gap_eV": 0.43, "gap_type": "indirect", "valence_top_at": "Γ", "conduction_bottom_at": "M", "least_direct_gap_eV": 1.34, "least_direct_gap_at": "M", "band_gap_with_spin_orbit_eV": null}, "ground_state": {"method": "r²SCAN", "program": "our DFT code", "energy_above_hull_meV_per_atom": 0, "band_gap_eV": 0.0, "magnetic_order": "ferrimagnetic", "kind_of_order_is_decided_in_this_method": false}, "notes_on_the_results": {"notes": ["Both edges belong to the majority spin.", "The remaining notes are on the crystal's structure and ground state.", "The magnetic order is undecided, since the lowest states are too close to rank with confidence.", "In its magnetic order, a distortion shifts atoms by up to 0.02 Å, which is averaged out in the structure that is given.", "r²SCAN puts europium's filled 4f states too high, which often closes a gap, and then makes its magnetic order unreliable. In that functional the crystal's electrons nearly fill whole bands, so the real one may well be a semiconductor."]}, "run_times": {"this_property": ["Our DFT code, HSE06 single point with band energies (5 atoms, 196 k-points, bands at 7 k-points, spin-polarised): 70 s on 16 vCPUs (AMD EPYC).", "Our DFT code, PBEsol+U single point, 2 runs (5 atoms, 36 k-points, spin-polarised): 6 s each on 4 vCPUs (AMD EPYC).", "Our DFT code, PBEsol+U search for the lowest filling of the orbitals (5 atoms, 36 k-points, spin-polarised, light settings): 8 s on 4 vCPUs (AMD EPYC).", "Our DFT code, HSE06 single point with band energies (5 atoms, 196 k-points, bands at 7 k-points, spin-polarised): 3.4 min on 16 vCPUs (AMD EPYC).", "Together these used 74 vCPU-minutes."]}}